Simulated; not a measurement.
{"formula": "LiZnCrF6", "space_group": "P-31c", "property": "refractive index and optical absorption", "method": {"name": "r²SCAN+U by independent particles, moved to HSE06's gap, without excitons, local fields, phonons or spin–orbit coupling", "program": "dft", "known_error": "We have no test on magnets, and in our tests on 54 other crystals with direct gaps over 1.2 eV, it missed the refractive index measured below the gap by 3% on average."}, "notes": ["In a magnet one shift for all transitions is crude, and those within an ion's own shell, which colour many such crystals, are missing.", "The onsets share the error of HSE06's gap. In our tests on 44 magnetic insulators of 3d metals, HSE06 missed the measured gap, mostly an edge of absorption, by 0.7 eV on average, and was usually too wide.", "Coordinates of k are in the reciprocal axes of the conventional cell.", "The remaining notes are on the crystal's structure and ground state.", "In our tests on five chlorides and bromides, the gap in r²SCAN with a U was up to 1.5 eV too narrow. We have tested no fluoride, whose gap may be several eV too narrow.", "r²SCAN+U can choose the wrong magnetic order, or give one to a crystal that really has none."], "caution": "The crystal's structure or ground state is in some doubt; see the notes after the results.", "values": {"refractive_index_at_long_wavelengths": 1.54, "electronic_permittivity": 2.36, "refractive_index_at_589_nm": 1.55, "refractive_index_at_589_nm_by_polarisation": {"across c": 1.55, "along c": 1.54}, "birefringence_at_long_wavelengths": 0.016, "birefringence_at_589_nm": 0.017, "abbe_number": 69, "onset_of_direct_absorption_at_1_per_μm_eV": 5.86, "onset_above_band_gap_eV": 0.15, "onset_of_direct_absorption_at_10_per_μm_eV": 7.59, "direct_absorption_at_589_nm_per_μm": 0, "efficiency_of_an_ideal_solar_cell_0.5_μm_thick_by_direct_absorption_percent": 0.0}, "structure": {"cell": {"a": 4.956, "c": 8.89}, "sites": [["Li", "2c", "1/3", "2/3", 0.25], ["Zn", "2b", 0, 0, 0], ["Cr", "2d", "2/3", "1/3", 0.25], ["F", "12i", 0.0115, 0.345, 0.6309]], "relaxed_in": "r²SCAN+U (U = 1 eV on Cr)", "starting_structure": "a guess, made by putting other elements into another crystal's structure, and relaxing or resizing it with learned potentials"}, "ground_state": {"method": "r²SCAN+U", "program": "dft", "energy_above_hull_meV_per_atom": 0, "magnetic_order": "ferromagnetic", "kind_of_order_is_decided_in_this_method": false}, "notes_on_the_results": {"notes": ["Every transition is moved up by 1.75 eV, which makes the least direct gap 5.72 eV, as in HSE06. That is also its band gap, to within 0.02 eV.", "The transition across r²SCAN+U's least direct gap, at a point near k = (0.54, −0.25, 0.34), is forbidden or nearly so: its Kane energy 2|p|²/m is under 0.01 eV. No transition at that point up to 3.0 eV higher has a mean Kane energy of 1 eV.", "Up to 13 eV, the mean ε₂, smoothed by 0.1 eV, has peaks of 0.18 at 6.1 eV, 0.91 at 7.8 eV and 2.6 at 9.9 eV.", "The remaining notes are on the crystal's structure and ground state.", "The magnetic order is undecided, since the lowest states are too close to rank with confidence.", "The gap depends on the order: in r²SCAN+U and on the same k-points, another state, with opposed spins and no net moment, has a gap that is 0.10 eV wider."]}, "run_times": {"this_property": ["HSE06 single point with band energies (18 atoms, 48 k-points, bands at 6 k-points, spin-polarised): 48 s on 16 vCPUs (Intel Xeon).", "r²SCAN+U single point with independent-particle optics (18 atoms, 320 k-points, 130 bands, k·p interpolation between the k-points, spin-polarised): 19 s on 16 vCPUs (AMD EPYC).", "r²SCAN+U single point with independent-particle optics (18 atoms, 320 k-points, 1 k-point for the optics, 39 empty bands, spin-polarised): 26 s on 16 vCPUs (Intel Xeon).", "Together these used 25 vCPU-minutes."]}}